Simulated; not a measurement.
{"formula": "LaAs2P", "space_group": "Pm", "property": "relaxed structure and formation energy", "method": {"name": "r²SCAN", "program": "dft", "known_error": "On compounds other than oxides and halides in our tests, it missed measured formation enthalpies by 0.06 eV per atom and volumes by 1.6% on average. Its competing phases and elements may have used any of our builds. Put on one zero, their energies agreed within 0.13 meV per atom in nine of ten, but about one magnetic run in fifty ended in another state."}, "notes": ["A learned potential took the relaxation's first steps, and DFT finished it. No distortion of lower symmetry was looked for, except any that an order of spins or orbitals brings, so the crystal may be unstable against one.", "The hull is built from a list of measured and predicted phases of these elements, in the same method. Most of those were relaxed by a learned potential and then loosely by DFT, which in a few left the potential's cell as it was.", "A label such as As1 counts that element's sites, in the structure's order.", "Our list of phases has no other structure of this formula, so none was compared."], "caution": "Some of these results are doubtful; see the notes after them.", "values": {"formation_energy_eV_per_atom": -0.908, "energy_above_hull_meV_per_atom": 43, "cohesive_energy_eV_per_atom": 4.17, "band_gap_eV": 0.0, "states_at_fermi_level_per_eV_per_atom": 0.014, "unenhanced_sommerfeld_coefficient_mJ_per_K2_per_mol_of_atoms": 0.03, "density_g_per_cm3": 5.57, "volume_Å3_per_atom": 23.83, "magnetic_order": "none", "dimensions_of_bonding": 3, "is_polar": true, "nearest_neighbours_Å": {"As–P": 2.29, "As–As": 2.56, "La–P": 2.98}, "neighbours": {"La": "4 P (2 at 2.98 and 2 at 3.04 Å) and 5 As at 3.16 to 3.37 Å [2 more As at 3.91 Å]", "As1": "2 As at 2.56 Å (104° apart) and 3 La (1 at 3.16, 1 at 3.18 and 1 at 3.22 Å)", "As2": "1 P at 2.29 Å, 2 As at 2.56 Å and 2 La at 3.37 Å", "P": "1 As at 2.29 Å and 4 La (2 at 2.98 and 2 at 3.04 Å)"}, "lowest_mixture_of_other_formulas": [{"formula": "LaAs2", "space_group": "P2_1/c", "share_of_atoms": 0.6, "formation_energy_eV_per_atom": -1.237, "structure_is_from": "the Materials Project"}, {"formula": "LaP5", "space_group": "P2_1/m", "share_of_atoms": 0.3, "formation_energy_eV_per_atom": -0.693, "structure_is_from": "the Materials Project"}, {"formula": "As", "share_of_atoms": 0.1}], "energy_above_that_mixture_meV_per_atom": 43}, "structure": {"cell": {"a": 4.241, "b": 4.035, "c": 5.927, "beta": 110.02}, "sites": [["La", "1a", 0, 0, 0], ["As", "1a", 0.2852, 0, 0.5716], ["As", "1b", 0.6301, 0.5, 0.5284], ["P", "1b", 0.5515, 0.5, 0.1267]], "relaxed_in": "r²SCAN", "before_relaxation": {"source": "a calculated one from the Alexandria database", "space_group": "Pm", "cell": {"a": 4.227, "b": 4.05, "c": 5.936, "beta": 110.17}, "sites": [["La", "1a", 0, 0, 0], ["As", "1a", 0.2812, 0, 0.5714], ["As", "1b", 0.6364, 0.5, 0.5286], ["P", "1b", 0.5504, 0.5, 0.1214]]}}, "notes_on_the_results": {"notes": ["The states at the Fermi level are averaged over about 0.1 eV. The mesh of k-points doesn't resolve so few, so they and the Sommerfeld coefficient are only rough.", "Through its 4 P, La shares edges with 4 La, and corners with 4 La (La–P–La 153°). That count leaves out As.", "The formation energy is relative to double hcp La, black As (not its usual form) and black P (measured enthalpies usually start from red P or else from white P, which lies higher).", "No moments survive from a start with parallel spins.", "Any gap is under 0.05 eV, as the valence and conduction bands touch or nearly do.", "Its bands, in r²SCAN, touch or overlap only slightly, and that functional can close a real gap."]}, "run_times": {"relaxation_and_ground_state": ["The learned potential PET-MAD, first guess at the structure, which DFT may not use (4 atoms): 27 s on 4 vCPUs (AMD EPYC).", "r²SCAN single point, 5 runs (4 atoms): from 8 s (120 k-points, light settings) to 18 s (480 k-points) on 4 vCPUs (AMD EPYC), summing to 63 s.", "r²SCAN relaxation (4 atoms, 200 k-points, 7 steps): 22 s on 4 vCPUs (AMD EPYC).", "r²SCAN single point with band energies, 5 runs (4 atoms, 240 k-points): from 11 s (bands at 69 k-points) to 22 s (bands at 378 k-points) on 4 vCPUs (AMD EPYC), summing to 76 s.", "r²SCAN single point with band energies (4 atoms, 240 k-points, bands at 2,151 k-points): 22 s on 16 vCPUs (AMD EPYC).", "Together these used 18 vCPU-minutes."]}}